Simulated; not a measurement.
{"formula": "Mg4Rh7P6", "space_group": "Im-3m", "property": "surface energy and work function", "of": {"face": "(1 1 0)", "terminations": ["half a plane of Rh, with 2 P at 0.39 Å beneath it as cut", "half a plane of Rh, with Mg2RhP2 at 1.39 Å beneath it as cut"]}, "method": {"name": "r²SCAN on a slab", "program": "dft", "known_error": "In our r²SCAN tests, work functions were 0.2 eV too low on average and up to 0.7 (37 faces of 16 crystals), and five elements' mean surface energies within 21% of measurement; compounds' are untested."}, "notes": ["The surface stress is rough: in our test on one face of a metal, it went from 0.8 to 1.9 N/m with the mesh and the thickness.", "The cut leaves half of one plane on each side, and a face that ends in a whole plane can have very different values.", "The cut breaks 13.8 Mg–P (2.83 Å), 13.8 Mg–Rh (2.78 Å), 13.8 Rh–P (2.42 to 2.51 Å) and 6.9 Rh–Rh (2.78 Å) bonds per nm², for the two new faces together.", "The slab's two sides differ, so its energy and stress are their means, and any pair of numbers is in the order of the terminations.", "The slab is bare and stoichiometric. A learned potential (PET-OMat) chose its cut and starting positions, from which r²SCAN relaxed it, with its middle held. A reconstruction may have been missed, and no other thickness was tried."], "values": {"mean_surface_energy_J_per_m2": 1.66, "work_function_eV": [4.57, 3.85], "mean_tensile_surface_stress_averaged_over_directions_N_per_m": 1.3, "outer_atoms_move_out_from_slab_middle_A": [{"Rh": -0.28}, {"Rh": -0.1}]}, "structure": {"cell": {"a": 7.849}, "sites": [["Mg", "8c", 0.25, 0.25, 0.25], ["Rh", "2a", 0, 0, 0], ["Rh", "12d", 0.25, 0, 0.5], ["P", "12e", 0.3198, 0, 0]], "relaxed_in": "r²SCAN", "starting_structure": "a measured one from the Crystallography Open Database", "slab": {"atoms": 68, "thickness_A": 11.1, "surface_cell": {"a": 7.85, "b": 11.1, "gamma": 90.0}}}, "ground_state": {"method": "r²SCAN", "program": "dft", "energy_above_hull_meV_per_atom": 0, "magnetic_order": "none"}, "notes_on_the_results": {"notes": ["Another cut of this face gives 1.6 J/m², as the mean of its two sides."]}, "run_times": {"this_property": ["The learned potential PET-OMat, first guess at the structure, which DFT may not use (17 atoms): 7 s on 4 vCPUs (AMD EPYC).", "The learned potential PET-OMat, screening and relaxations of candidate slabs, 3 runs (at most 112 atoms): from 57 s (1 face) to 3.2 min (8 faces) on 16 vCPUs (AMD EPYC), summing to 5.7 min.", "r²SCAN relaxation in a fixed cell, 5 runs (cell with vacuum): from 38 s (34 atoms, 36 k-points, 5 steps) to 1.7 min (68 atoms, 20 k-points, 7 steps) on 16 vCPUs (AMD EPYC), summing to 4.6 min.", "r²SCAN single point, 8 runs: from 28 s (17 atoms, 833 k-points) to 82 s (68 atoms, 35 k-points, cell with vacuum) on 16 vCPUs (AMD EPYC), summing to 6.9 min.", "r²SCAN single point (17 atoms, 768 k-points): 56 s on 4 vCPUs (AMD EPYC).", "Together these used 4.6 vCPU-hours.", "These runs were for 5 cuts of its faces together."]}}